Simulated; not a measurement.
{"formula": "Sc2Ir3Si4", "space_group": "Cmce", "property": "optical response and colour of a metal", "method": {"name": "r²SCAN", "program": "dft", "known_error": "In our tests on 21 metals, its reflectance near 633 nm missed the measured one by 4 percentage points in the median, but by 19 to 28 in copper, TiN and AuAl₂, and in an earlier test by 38 in VN."}, "notes": ["The spectrum is that of independent particles, without local fields or spin–orbit coupling. The free electrons' damping isn't calculated, but taken as 0.1 eV. The transitions between bands are smeared by 0.1 eV, and their lifetimes, which would smooth peaks and dips, are left out.", "A reflectance is a flat surface's at normal incidence, and the colour is that of its mirror reflection in daylight. They and ε are means over polarisations. The film is free-standing and has that mean ε, and the sunlight is AM1.5G. The sphere is far smaller than the wavelength, and a value for a range is a mean over photon energy.", "The lowest plasmon is taken as the first energy at which ε₁ rises through zero with an ε₂ under 2, or under 5 if that zero is sharp. The strongest peak of energy loss can lie far higher. Over 8 eV ε₁ often grazes zero, so the plasmon can be many eV wide, and another zero could have counted. Its energy hasn't been tested against measurement."], "values": {"unscreened_plasma_energy_of_free_electrons_eV": 3.36, "least_unscreened_plasma_energy_over_polarisations_eV": 2.98, "polarisation_of_plasmon_and_onset": "along c", "lowest_plasmon_eV": 20.18, "interband_onset_eV": null, "reflectance_percent": {"450 nm": 40, "550 nm": 46, "633 nm": 50, "650 nm": 52}, "permittivity_at_633_nm": {"ε1": 1.0, "ε2": 15}, "interband_ε2": {"0.5 eV": 43, "0.75 eV": 37, "1 eV": 33, "1.25 eV": 27, "1.5 eV": 21, "2 eV": 14, "3 eV": 12, "5 eV": 10}, "colour_CIELAB": {"L*": 74, "a*": -1, "b*": 7, "C*": 7}, "sunlight_absorbed_by_an_opaque_piece_percent": 47, "daylight_through_a_10_nm_film_percent": 30, "width_of_hyperbolic_range_eV": 0.0, "absorption_of_a_small_sphere_in_water_um2_per_um3": {"400 to 700 nm": 16, "700 to 1350 nm": 5.4}, "mean_interband_ε2_from_800_to_2500_nm": 32}, "structure": {"cell": {"a": 5.482, "b": 14.289, "c": 6.969}, "sites": [["Sc", "8f", 0, 0.1039, 0.4028], ["Ir", "4a", 0, 0, 0], ["Ir", "8e", 0.25, 0.2669, 0.25], ["Si", "8e", 0.25, 0.4356, 0.25], ["Si", "8f", 0, 0.1776, 0.0257]], "relaxed_in": "r²SCAN", "starting_structure": "a calculated one from the Alexandria database"}, "ground_state": {"method": "r²SCAN", "program": "dft", "energy_above_hull_meV_per_atom": 45, "magnetic_order": "none"}, "notes_on_the_results": {"notes": ["The free electrons' plasma energy is 3.36 eV (3.1 along a, 3.0 along b and 3.9 along c). The plasmon is given for light polarised along c, where the crystal conducts best. That polarisation's ε₁ first rises through zero at 0.65 eV, but with an ε₂ of 53 that is too damped to count as a plasmon. The lowest zero that is sharp, or has little loss, is the plasmon at 20.18 eV.", "For light polarised along c, the ε₂ of the transitions between bands is already over 1 at 0.3 eV, the lowest energy that is looked at, so no onset is given. A clear window, in which it stays under 1 just above the plasmon, is looked for only where the plasmon lies under 5 eV.", "At 633 nm, by axis, ε is 5.3 + 14i along a, 4.0 + 17i along b and −6.2 + 13i along c. Depending on the polarisation, it reflects 43% along a, 48% along b and 58% along c, a contrast of 15 points.", "The absorption of a small sphere of it in water has no strong, clear peak between 0.5 and 5 eV, but rises to 41 μm² per μm³ by 5 eV. The sphere's plasmon needs ε₁ near −3.5 and a small ε₂.", "From 0.65 eV to 2.54 eV, ε₁ is negative for one polarisation and positive for another, and that is the widest of several such stretches. But to count as hyperbolic it has to be larger in size than ε₂ in both, and no such range is 0.05 eV wide. Within that stretch it comes nearest at 1.62 eV, where ε is 8.9 + 17i along a, 5.8 + 19i along b and −13 + 25i along c."]}, "run_times": {"this_property": ["r²SCAN single point with independent-particle optics (18 atoms, 216 k-points, 108-point k-mesh for the optics, 224 bands, k·p interpolation between the k-points): 58 s on 16 vCPUs (AMD EPYC)."]}}